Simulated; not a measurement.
{"formula": "LaTe3", "space_group": "Cmcm", "property": "phonon-limited electrical resistivity", "method": {"name": "Harmonic phonons and their coupling to the electrons by linear response in PBEsol, with spin–orbit coupling, and then the Boltzmann equation, whose result our own script scales to the converged plasma energy", "program": "dft", "known_error": "In our tests on 16 heavy metals it gave 0.6 to 1.3 times the measured resistivities, and typically 0.85 times."}, "notes": ["The mesh of phonons stands for a supercell 13 Å wide. The electrons' smearing of 0.4 eV, with which the phonons were calculated, can hide a weak charge-density wave. For the sums over the Fermi surface, the phonons and their coupling were interpolated onto a much denser mesh.", "The resistivity that is given without an axis is the inverse of the conductivity's mean over directions, the mean free path is a mean too, and the plasma energy a root mean square.", "In our tests on 19 superconductors, which were without spin–orbit coupling, λ in PBEsol missed the value inferred from experiment by a factor of 1.4 on average.", "It's in PBEsol since we don't run r²SCAN's linear response with spin–orbit coupling."], "caution": "Some of these results are doubtful; see the notes after them.", "structure": {"cell": {"a": 4.432, "b": 26.629, "c": 4.384}, "sites": [["La", "4c", 0, 0.1693, 0.25], ["Te", "4c", 0, 0.2956, 0.25], ["Te", "4c", 0, 0.5709, 0.25], ["Te", "4c", 0, 0.9295, 0.25]], "relaxed_in": "r²SCAN+rVV10", "starting_structure": "a calculated one from the Materials Project"}, "values": {"resistivity_300K_microohm_cm": 29, "resistivity_by_axis_300K_microohm_cm": {"a": 19, "b": 2800, "c": 20}, "resistivity_rise_300K_percent_per_K": 0.34, "resistivity_77K_microohm_cm": 6.1, "resistivity_of_8nm_wire_along_best_of_three_axes_300K_microohm_cm": 36, "current_weighted_mean_free_path_300K_nm": 7.5, "drude_lifetime_300K_fs": 5.8, "electronic_thermal_conductivity_by_wiedemann_franz_300K_W_per_m_K": 26, "plasma_energy_eV": 5.4, "plasma_energy_by_axis_eV": {"a": 6.7, "b": 0.41, "c": 6.6}, "root_mean_square_fermi_speed_1e6_m_per_s": 1.27, "states_of_both_spins_at_fermi_level_per_eV_per_atom": 0.22, "electron_phonon_coupling_lambda": 0.49, "transport_electron_phonon_coupling": 0.75, "phonon_energy_below_which_half_of_the_transport_coupling_lies_meV": 9.9, "phonon_energy_below_which_half_of_the_resistivity_at_77K_lies_meV": 9.6}, "ground_state": {"method": "r²SCAN+rVV10", "program": "dft", "energy_above_hull_meV_per_atom": 0, "magnetic_order": "none"}, "notes_on_the_results": {"notes": ["A separate calculation in r²SCAN, without spin–orbit coupling, found an imaginary harmonic phonon, of 4.1i meV. So the crystal may distort, or its softest phonons may depend much on the method or the meshes, and these values may be well off.", "The values aren't for the structure given, but for the one to which it relaxes again in PBEsol without dispersion forces or spin–orbit coupling, where its volume is 3.0% smaller.", "In μΩ cm, the resistivity is 1207 times the transport coupling, λ_tr, over the square of the plasma energy in eV, times 0.99 for how fully 300 K excites the phonons, and times 0.96 for the rest: the current favours the states that scatter least, and the bands change within kT of the Fermi level. The rise with temperature and the value at 77 K are by Ziman's formula, which at 77 K lay 10 to 80% above the full Boltzmann equation in our tests.", "The wire is a square one along a, the best of three directions at right angles, whose walls scatter every electron diffusely. Wires in other directions may differ: in our two tests on cubic metals, they gave up to 7% more in NiAl, and about twice as much in ReO₃.", "The mean free path isn't scaled to the converged plasma energy, and its convergence with the mesh for the Fermi surface wasn't checked. With an eighth of the points on the mesh for the Fermi surface, the resistivity comes out 1% lower, and changes by up to 3% along single directions, and the wire's differs by 1%. The full mesh's density of states is within 3% of the converged one. The phonons' own mesh wasn't refined. The phonons were calculated directly at none of the wavevectors that would double the primitive cell, so an instability there could be missed."]}, "run_times": {"this_property": ["PBEsol single point (8 atoms, 48 k-points): 3 s on 4 vCPUs (AMD EPYC).", "PBEsol relaxation (8 atoms, 144 k-points, 7 steps): 13 s on 4 vCPUs (AMD EPYC).", "PBEsol relaxation (8 atoms, 495 k-points, 7 steps): 31 s on 16 vCPUs (Intel Xeon).", "PBEsol+SOC DFPT electron–phonon coupling with its ground state, Boltzmann resistivity and Eliashberg equations (8 atoms, 243 k-points, 9-point q-mesh, 4,608-point fine k- and q-mesh): 1.7 h on 60 vCPUs (Intel Xeon).", "Together these used 104 vCPU-hours."]}}